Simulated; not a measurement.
{"material": "amorphous Zr₀.₇Nb₀.₃O₁.₃₁N₀.₅₆ on GaN", "family": "amorphous insulators on GaN and silicon carbide", "design": {"channel": "GaN", "host": "Zr", "guest": "Nb", "share": 0.3, "nitrogen": 0.3}, "what": "one periodic stack of partly crystallised Zr₀.₇Nb₀.₃O₁.₃₁N₀.₅₆ and GaN(0001), with two interfaces", "formula": "Ga120Nb11Zr26H18N143O54", "method": "Quenched from the melt with the learned potential PET-MAD, and partly relaxed in r²SCAN with the channel's inner planes held. The barriers use this stack's line-up, HSE06 edges for the channel, and dielectric-dependent PBE0 edges for the vibrating glass. The channel is two mirrored halves, whose backs are capped with hydrogen and face each other across a gap.", "check_against_measurements": {"summary": "Barriers for holes were compared with 18 photoemission values from three groups, mostly of simple oxides on GaN. A change of insulator within one group's values was 0.63 eV off, against 1.03 eV for predicting no change, but among the metal oxides alone it was hardly better than predicting no change. Barriers for electrons failed the same check (1.6 eV off, no better than no change), and oxynitrides, the interface's own dipole and the other properties are unchecked.", "properties": {"barrier for holes": {"bar": "missed, with an error in a change of 0.63 eV, where 0.5 was allowed and predicting no change gives 1.03", "least_change_taken_as_resolved": "0.65 eV"}}, "failed": {"barrier for electrons": "an error in a change of 1.63 eV, against a bar of 0.50 and 1.60 for predicting no change"}}, "known_limit": "Against 12 measured cases on GaN and SiC, ten of this method's conduction edges were within about 0.8 eV, as often high as low. MgO's was about 3 eV too low, and that of an oxide of Al and Ti 1.5 eV too high. So a change in the barrier for electrons between insulators was no better than predicting none.", "caveats": ["By our own rule, a cell is partly crystallised if its cations' strongest Bragg peak is over half a perfect crystal's. Glassy ones have 0.15 to 0.4 of it, and some lie between.", "The hybrid's gaps of these glasses can miss those of real films by about 2 eV either way. Silica's is 9.9 eV against a measured 8.9 (Afanas'ev and Stesmans, 2000), and MgO's barriers on GaN are 2.3 eV for holes and 0.1 for electrons, against a measured 1.2 and 2.8 (Supardan and colleagues, 2019)."], "against_photoemission": "This very pair wasn't compared. In the check's ZrO₂ on GaN, the insulator's conduction edge over the channel's valence edge is 0.32 eV below one group's measured value, and the barrier for holes is 0.75 eV above one group's measured value. Nitrogen moves the valence edge, and this design may miss by another amount.", "quench_ps": 13.8, "partly_crystallised": true, "strongest_bragg_peak_of_the_cations": 0.531, "barriers_ev": {"electrons": 0.002, "holes": 0.262}, "r2scan_gap_at_one_k_point_ev": 2.352, "largest_force_left_ev_angstrom": 0.131, "structure_from_learned_potential": {"lattice_angstrom": [[9.567, 5.524, 0.0], [-9.567, 5.524, 0.0], [0.0, 0.0, 44.266]], "sites_fractional": [["Ga", 0.0061, 0.5011, 0.6339], ["Ga", 0.1736, 0.834, 0.6305], ["Ga", 0.0062, 0.9986, 0.6334], ["Ga", 0.1725, 0.3318, 0.6345], ["Ga", 0.3419, 0.6674, 0.6342], ["Ga", 0.3408, 0.1665, 0.634], ["Ga", 0.5067, 0.499, 0.6353], ["Ga", 0.6727, 0.8334, 0.634], ["Ga", 0.5059, 0.0012, 0.6329], ["Ga", 0.6745, 0.333, 0.6334], ["Ga", 0.8383, 0.6666, 0.6329], ["Ga", 0.84, 0.1652, 0.6331], ["N", 0.1739, 0.665, 0.6196], ["N", 0.3401, 0.0011, 0.6185], ["N", 0.1713, 0.1656, 0.6196], ["N", 0.3387, 0.4988, 0.6201], ["N", 0.5067, 0.8332, 0.6193], ["N", 0.5075, 0.3343, 0.6192], ["N", 0.6704, 0.667, 0.6194], ["N", 0.8391, 0.9984, 0.6196], ["N", 0.6736, 0.1659, 0.6188], ["N", 0.8399, 0.5012, 0.6191], ["N", 0.0048, 0.8337, 0.6182], ["N", 0.0067, 0.3336, 0.6196], ["Ga", 0.1676, 0.6657, 0.5751], ["Ga", 0.3346, 0.001, 0.5747], ["Ga", 0.1673, 0.1667, 0.5754], ["Ga", 0.3342, 0.4997, 0.5757], ["Ga", 0.5008, 0.8331, 0.5752], ["Ga", 0.501, 0.3339, 0.5754], ["Ga", 0.6666, 0.6665, 0.5754], ["Ga", 0.8338, 0.9994, 0.5751], ["Ga", 0.6674, 0.1667, 0.5749], ["Ga", 0.834, 0.5001, 0.5751], ["Ga", 1.0, 0.8336, 0.5745], ["Ga", 0.0012, 0.3334, 0.5753], ["N", 0.0, 0.5, 0.5607], ["N", 0.1667, 0.8333, 0.5607], ["N", 0.0, 0.0, 0.5607], ["N", 0.1667, 0.3333, 0.5607], ["N", 0.3333, 0.6667, 0.5607], ["N", 0.3333, 0.1667, 0.5607], ["N", 0.5, 0.5, 0.5607], ["N", 0.6667, 0.8333, 0.5607], ["N", 0.5, 0.0, 0.5607], ["N", 0.6667, 0.3333, 0.5607], ["N", 0.8333, 0.6667, 0.5607], ["N", 0.8333, 0.1667, 0.5607], ["Ga", 0.0, 0.5, 0.5165], ["Ga", 0.1667, 0.8333, 0.5165], ["Ga", 0.0, 0.0, 0.5165], ["Ga", 0.1667, 0.3333, 0.5165], ["Ga", 0.3333, 0.6667, 0.5165], ["Ga", 0.3333, 0.1667, 0.5165], ["Ga", 0.5, 0.5, 0.5165], ["Ga", 0.6667, 0.8333, 0.5165], ["Ga", 0.5, 0.0, 0.5165], ["Ga", 0.6667, 0.3333, 0.5165], ["Ga", 0.8333, 0.6667, 0.5165], ["Ga", 0.8333, 0.1667, 0.5165], ["N", 0.1667, 0.6667, 0.502], ["N", 0.3333, 1.0, 0.502], ["N", 0.1667, 0.1667, 0.502], ["N", 0.3333, 0.5, 0.502], ["N", 0.5, 0.8333, 0.502], ["N", 0.5, 0.3333, 0.502], ["N", 0.6667, 0.6667, 0.502], ["N", 0.8333, 1.0, 0.502], ["N", 0.6667, 0.1667, 0.502], ["N", 0.8333, 0.5, 0.502], ["N", 0.0, 0.8333, 0.502], ["N", 1.0, 0.3333, 0.502], ["Ga", 0.1667, 0.6667, 0.4578], ["Ga", 0.3333, 1.0, 0.4578], ["Ga", 0.1667, 0.1667, 0.4578], ["Ga", 0.3333, 0.5, 0.4578], ["Ga", 0.5, 0.8333, 0.4578], ["Ga", 0.5, 0.3333, 0.4578], ["Ga", 0.6667, 0.6667, 0.4578], ["Ga", 0.8333, 1.0, 0.4578], ["Ga", 0.6667, 0.1667, 0.4578], ["Ga", 0.8333, 0.5, 0.4578], ["Ga", 0.0, 0.8333, 0.4578], ["Ga", 1.0, 0.3333, 0.4578], ["N", 0.0, 0.5, 0.4434], ["N", 0.1667, 0.8333, 0.4434], ["N", 0.0, 0.0, 0.4434], ["N", 0.1667, 0.3333, 0.4434], ["N", 0.3333, 0.6667, 0.4434], ["N", 0.3333, 0.1667, 0.4434], ["N", 0.5, 0.5, 0.4434], ["N", 0.6667, 0.8333, 0.4434], ["N", 0.5, 0.0, 0.4434], ["N", 0.6667, 0.3333, 0.4434], ["N", 0.8333, 0.6667, 0.4434], ["N", 0.8333, 0.1667, 0.4434], ["Ga", 0.0, 0.5, 0.3992], ["Ga", 0.1667, 0.8333, 0.3992], ["Ga", 0.0, 0.0, 0.3992], ["Ga", 0.1667, 0.3333, 0.3992], ["Ga", 0.3333, 0.6667, 0.3992], ["Ga", 0.3333, 0.1667, 0.3992], ["Ga", 0.5, 0.5, 0.3992], ["Ga", 0.6667, 0.8333, 0.3992], ["Ga", 0.5, 0.0, 0.3992], ["Ga", 0.6667, 0.3333, 0.3992], ["Ga", 0.8333, 0.6667, 0.3992], ["Ga", 0.8333, 0.1667, 0.3992], ["N", 0.1667, 0.6667, 0.3847], ["N", 0.3333, 1.0, 0.3847], ["N", 0.1667, 0.1667, 0.3847], ["N", 0.3333, 0.5, 0.3847], ["N", 0.5, 0.8333, 0.3847], ["N", 0.5, 0.3333, 0.3847], ["N", 0.6667, 0.6667, 0.3847], ["N", 0.8333, 1.0, 0.3847], ["N", 0.6667, 0.1667, 0.3847], ["N", 0.8333, 0.5, 0.3847], ["N", 0.0, 0.8333, 0.3847], ["N", 1.0, 0.3333, 0.3847], ["H", 0.3333, 1.0, 0.3616], ["H", 0.1667, 0.1667, 0.3616], ["H", 0.3333, 0.5, 0.3616], ["H", 0.5, 0.8333, 0.3616], ["H", 0.6667, 0.6667, 0.3616], ["H", 0.6667, 0.1667, 0.3616], ["H", 0.8333, 0.5, 0.3616], ["H", 0.0, 0.8333, 0.3616], ["H", 1.0, 0.3333, 0.3616], ["Ga", 0.9941, 0.4974, 0.0001], ["Ga", 0.1586, 0.831, 0.9988], ["Ga", 0.996, 0.9974, 0.9988], ["Ga", 0.1657, 0.3321, 0.9963], ["Ga", 0.332, 0.6678, 0.9986], ["Ga", 0.3278, 0.1652, 0.0009], ["Ga", 0.4929, 0.4979, 0.0039], ["Ga", 0.6604, 0.8331, 0.9996], ["Ga", 0.4945, 0.999, 0.0013], ["Ga", 0.661, 0.3315, 0.9987], ["Ga", 0.8276, 0.6672, 0.003], ["Ga", 0.8309, 0.1667, 0.9993], ["N", 0.1639, 0.6669, 0.0136], ["N", 0.325, 0.9967, 0.0145], ["N", 0.1608, 0.1656, 0.0133], ["N", 0.3249, 0.4985, 0.0144], ["N", 0.4953, 0.8328, 0.0149], ["N", 0.4954, 0.3302, 0.0153], ["N", 0.6595, 0.6678, 0.0159], ["N", 0.8305, 0.9982, 0.0139], ["N", 0.6645, 0.1676, 0.014], ["N", 0.8271, 0.4969, 0.0146], ["N", 0.9967, 0.834, 0.0149], ["N", 0.0003, 0.3323, 0.0131], ["Ga", 0.1668, 0.6672, 0.058], ["Ga", 0.3318, 0.9991, 0.0586], ["Ga", 0.1656, 0.167, 0.0579], ["Ga", 0.3308, 0.4995, 0.0585], ["Ga", 0.4994, 0.8328, 0.0587], ["Ga", 0.4999, 0.3324, 0.0591], ["Ga", 0.6659, 0.6677, 0.0594], ["Ga", 0.8332, 0.9996, 0.0581], ["Ga", 0.667, 0.1672, 0.0583], ["Ga", 0.8325, 0.4988, 0.0587], ["Ga", 0.0007, 0.8344, 0.0588], ["Ga", 0.0008, 0.3331, 0.0577], ["N", 0.0, 0.5, 0.0731], ["N", 0.1667, 0.8333, 0.0731], ["N", 0.0, 0.0, 0.0731], ["N", 0.1667, 0.3333, 0.0731], ["N", 0.3333, 0.6667, 0.0731], ["N", 0.3333, 0.1667, 0.0731], ["N", 0.5, 0.5, 0.0731], ["N", 0.6667, 0.8333, 0.0731], ["N", 0.5, 0.0, 0.0731], ["N", 0.6667, 0.3333, 0.0731], ["N", 0.8333, 0.6667, 0.0731], ["N", 0.8333, 0.1667, 0.0731], ["Ga", 0.0, 0.5, 0.1173], ["Ga", 0.1667, 0.8333, 0.1173], ["Ga", 0.0, 0.0, 0.1173], ["Ga", 0.1667, 0.3333, 0.1173], ["Ga", 0.3333, 0.6667, 0.1173], ["Ga", 0.3333, 0.1667, 0.1173], ["Ga", 0.5, 0.5, 0.1173], ["Ga", 0.6667, 0.8333, 0.1173], ["Ga", 0.5, 0.0, 0.1173], ["Ga", 0.6667, 0.3333, 0.1173], ["Ga", 0.8333, 0.6667, 0.1173], ["Ga", 0.8333, 0.1667, 0.1173], ["N", 0.1667, 0.6667, 0.1318], ["N", 0.3333, 1.0, 0.1318], ["N", 0.1667, 0.1667, 0.1318], ["N", 0.3333, 0.5, 0.1318], ["N", 0.5, 0.8333, 0.1318], ["N", 0.5, 0.3333, 0.1318], ["N", 0.6667, 0.6667, 0.1318], ["N", 0.8333, 1.0, 0.1318], ["N", 0.6667, 0.1667, 0.1318], ["N", 0.8333, 0.5, 0.1318], ["N", 0.0, 0.8333, 0.1318], ["N", 1.0, 0.3333, 0.1318], ["Ga", 0.1667, 0.6667, 0.176], ["Ga", 0.3333, 1.0, 0.176], ["Ga", 0.1667, 0.1667, 0.176], ["Ga", 0.3333, 0.5, 0.176], ["Ga", 0.5, 0.8333, 0.176], ["Ga", 0.5, 0.3333, 0.176], ["Ga", 0.6667, 0.6667, 0.176], ["Ga", 0.8333, 1.0, 0.176], ["Ga", 0.6667, 0.1667, 0.176], ["Ga", 0.8333, 0.5, 0.176], ["Ga", 0.0, 0.8333, 0.176], ["Ga", 1.0, 0.3333, 0.176], ["N", 0.0, 0.5, 0.1905], ["N", 0.1667, 0.8333, 0.1905], ["N", 0.0, 0.0, 0.1905], ["N", 0.1667, 0.3333, 0.1905], ["N", 0.3333, 0.6667, 0.1905], ["N", 0.3333, 0.1667, 0.1905], ["N", 0.5, 0.5, 0.1905], ["N", 0.6667, 0.8333, 0.1905], ["N", 0.5, 0.0, 0.1905], ["N", 0.6667, 0.3333, 0.1905], ["N", 0.8333, 0.6667, 0.1905], ["N", 0.8333, 0.1667, 0.1905], ["Ga", 0.0, 0.5, 0.2347], ["Ga", 0.1667, 0.8333, 0.2347], ["Ga", 0.0, 0.0, 0.2347], ["Ga", 0.1667, 0.3333, 0.2347], ["Ga", 0.3333, 0.6667, 0.2347], ["Ga", 0.3333, 0.1667, 0.2347], ["Ga", 0.5, 0.5, 0.2347], ["Ga", 0.6667, 0.8333, 0.2347], ["Ga", 0.5, 0.0, 0.2347], ["Ga", 0.6667, 0.3333, 0.2347], ["Ga", 0.8333, 0.6667, 0.2347], ["Ga", 0.8333, 0.1667, 0.2347], ["N", 0.1667, 0.6667, 0.2491], ["N", 0.3333, 1.0, 0.2491], ["N", 0.1667, 0.1667, 0.2491], ["N", 0.3333, 0.5, 0.2491], ["N", 0.5, 0.8333, 0.2491], ["N", 0.5, 0.3333, 0.2491], ["N", 0.6667, 0.6667, 0.2491], ["N", 0.8333, 1.0, 0.2491], ["N", 0.6667, 0.1667, 0.2491], ["N", 0.8333, 0.5, 0.2491], ["N", 0.0, 0.8333, 0.2491], ["N", 1.0, 0.3333, 0.2491], ["H", 0.3333, 1.0, 0.2722], ["H", 0.1667, 0.1667, 0.2722], ["H", 0.3333, 0.5, 0.2722], ["H", 0.5, 0.8333, 0.2722], ["H", 0.6667, 0.6667, 0.2722], ["H", 0.6667, 0.1667, 0.2722], ["H", 0.8333, 0.5, 0.2722], ["H", 0.0, 0.8333, 0.2722], ["H", 1.0, 0.3333, 0.2722], ["O", 0.392, 0.0593, 0.8463], ["Zr", 0.8199, 0.4983, 0.7582], ["Zr", 0.9992, 0.8679, 0.7619], ["O", 0.1698, 0.5164, 0.9053], ["Zr", 0.7149, 0.664, 0.8189], ["O", 0.0877, 0.9142, 0.8434], ["N", 0.556, 0.5738, 0.8497], ["O", 0.6761, 0.5075, 0.73], ["O", 0.657, 0.3532, 0.7828], ["O", 0.3451, 0.1224, 0.9043], ["O", 0.9954, 0.9921, 0.9552], ["O", 0.2226, 0.2626, 0.7804], ["O", 0.674, 0.8046, 0.7889], ["N", 0.8681, 0.0979, 0.8471], ["N", 0.1605, 0.9796, 0.7286], ["N", 0.3569, 0.3343, 0.7277], ["Zr", 0.6266, 0.1894, 0.8612], ["N", 0.637, 0.1067, 0.8182], ["Zr", 0.1916, 0.164, 0.9246], ["O", 0.6644, 0.9317, 0.9021], ["Zr", 0.0274, 0.3158, 0.8471], ["O", 0.9955, 0.4813, 0.676], ["O", 0.8055, 0.0884, 0.7799], ["Zr", 0.359, 0.5144, 0.93], ["Zr", 0.4426, 0.3203, 0.7703], ["O", 0.6544, 0.3739, 0.8649], ["N", 0.3409, 0.6738, 0.9548], ["Zr", 0.1952, 0.1594, 0.7026], ["Nb", 0.8467, 0.3266, 0.6947], ["O", 0.2006, 0.3294, 0.9536], ["N", 0.6911, 0.3209, 0.6763], ["Nb", 0.3253, 0.9815, 0.7521], ["O", 0.8647, 0.6231, 0.84], ["O", 0.8626, 0.8425, 0.7258], ["Zr", 0.2422, 0.9286, 0.8785], ["O", 0.5678, 0.1049, 0.9027], ["Nb", 0.7327, 0.9827, 0.8188], ["O", 0.6522, 0.858, 0.9579], ["Zr", 0.0591, 0.7002, 0.8191], ["O", 0.5035, 0.9802, 0.6739], ["Nb", 0.4985, 0.6806, 0.7716], ["N", 0.6264, 0.3321, 0.9547], ["O", 0.3173, 0.8294, 0.9046], ["Zr", 0.8318, 0.0122, 0.9336], ["Zr", 0.4229, 0.926, 0.8155], ["N", 0.0122, 0.0176, 0.7913], ["Zr", 0.2102, 0.1008, 0.8181], ["O", 0.0183, 0.311, 0.8028], ["Zr", 0.865, 0.4998, 0.8737], ["O", 0.685, 0.9949, 0.7243], ["O", 0.37, 0.6711, 0.6763], ["Zr", 0.6382, 0.7468, 0.881], ["O", 0.6884, 0.8453, 0.6782], ["O", 0.3184, 0.3495, 0.899], ["O", 0.4873, 0.4947, 0.9621], ["O", 0.5729, 0.5838, 0.9123], ["Nb", 0.379, 0.4068, 0.8552], ["O", 0.9985, 0.505, 0.9589], ["N", 0.4778, 0.0066, 0.9588], ["O", 0.8449, 0.3051, 0.8694], ["Zr", 0.2592, 0.6367, 0.8678], ["Zr", 0.1502, 0.6463, 0.9357], ["N", 0.8503, 0.6909, 0.6754], ["Nb", 0.017, 0.8075, 0.6965], ["O", 0.1558, 0.8243, 0.672], ["N", 0.5214, 0.5051, 0.6784], ["O", 0.9997, 0.6804, 0.7308], ["O", 0.0086, 0.9944, 0.6773], ["Zr", 0.5194, 0.3186, 0.6996], ["N", 0.2458, 0.7875, 0.8423], ["Zr", 0.4861, 0.8481, 0.7032], ["O", 0.4942, 0.1888, 0.7383], ["Zr", 0.3328, 0.4906, 0.7034], ["O", 0.0955, 0.9645, 0.9008], ["N", 0.1316, 0.1772, 0.85], ["N", 0.8026, 0.673, 0.9612], ["O", 0.434, 0.6845, 0.8952], ["Zr", 0.6641, 0.1624, 0.7705], ["Nb", 0.6629, 0.5202, 0.941], ["O", 0.3949, 0.303, 0.823], ["O", 0.8624, 0.6868, 0.7839], ["O", 0.0529, 0.699, 0.8976], ["Nb", 0.9691, 0.0041, 0.8656], ["O", 0.8035, 0.5698, 0.9097], ["Nb", 0.8383, 0.0174, 0.7033], ["O", 0.3068, 0.8176, 0.7256], ["O", 0.995, 0.1269, 0.9031], ["O", 0.3206, 0.1562, 0.9585], ["N", 0.8544, 0.1592, 0.677], ["O", 0.3566, 0.119, 0.7857], ["Zr", 0.6804, 0.6613, 0.7033], ["O", 0.1931, 0.5044, 0.7316], ["O", 0.1902, 0.329, 0.677], ["N", 0.5125, 0.6798, 0.7295], ["Zr", 0.9574, 0.7805, 0.927], ["O", 0.5367, 0.8484, 0.8357], ["N", 0.7892, 0.843, 0.8434], ["Zr", 0.169, 0.6454, 0.7521], ["O", 0.0442, 0.5292, 0.848], ["O", 0.0004, 0.1417, 0.731], ["Nb", 0.4871, 0.1543, 0.9364], ["O", 0.0121, 0.5584, 0.7836], ["O", 0.3345, 0.6835, 0.7823], ["Nb", 0.0289, 0.184, 0.7751], ["O", 0.8388, 0.1581, 0.9582], ["N", 0.8236, 0.3305, 0.7379], ["O", 0.5235, 0.5313, 0.7845], ["N", 0.1818, 0.8505, 0.7811], ["O", 0.1197, 0.8056, 0.9565], ["N", 0.3488, 0.1752, 0.6763], ["Zr", 0.4936, 0.8655, 0.9296], ["N", 0.4863, 0.9685, 0.7689], ["O", 0.8347, 0.8402, 0.9025], ["N", 0.2558, 0.4707, 0.8457]]}, "structure_after_r2scan": {"lattice_angstrom": [[9.567, 5.524, 0.0], [-9.567, 5.524, 0.0], [0.0, 0.0, 44.266]], "sites_fractional": [["Ga", 0.0045, 0.5007, 0.6339], ["Ga", 0.1724, 0.8342, 0.6306], ["Ga", 0.0049, 0.9989, 0.6337], ["Ga", 0.171, 0.332, 0.6345], ["Ga", 0.3408, 0.6674, 0.6344], ["Ga", 0.3396, 0.1667, 0.6344], ["Ga", 0.5055, 0.4993, 0.6356], ["Ga", 0.6716, 0.8336, 0.6342], ["Ga", 0.5049, 0.0009, 0.6331], ["Ga", 0.6735, 0.3328, 0.6334], ["Ga", 0.8375, 0.667, 0.6333], ["Ga", 0.8386, 0.1652, 0.6333], ["N", 0.1727, 0.6652, 0.6198], ["N", 0.339, 0.0011, 0.6186], ["N", 0.1703, 0.1659, 0.6197], ["N", 0.3376, 0.499, 0.6202], ["N", 0.5057, 0.833, 0.6193], ["N", 0.5065, 0.3344, 0.6194], ["N", 0.6697, 0.6674, 0.6196], ["N", 0.8379, 0.9984, 0.6196], ["N", 0.6724, 0.1655, 0.6188], ["N", 0.8391, 0.5015, 0.6191], ["N", 0.004, 0.8343, 0.6183], ["N", 0.0053, 0.3335, 0.6196], ["Ga", 0.1675, 0.6657, 0.5752], ["Ga", 0.3346, 0.0011, 0.5748], ["Ga", 0.1672, 0.1667, 0.5755], ["Ga", 0.3341, 0.4997, 0.5758], ["Ga", 0.5008, 0.8332, 0.5753], ["Ga", 0.5009, 0.3339, 0.5755], ["Ga", 0.6665, 0.6665, 0.5755], ["Ga", 0.8337, 0.9995, 0.5753], ["Ga", 0.6673, 0.1666, 0.575], ["Ga", 0.8339, 0.5002, 0.5752], ["Ga", 0.9998, 0.8336, 0.5747], ["Ga", 0.0011, 0.3334, 0.5754], ["N", 0.0, 0.5, 0.5607], ["N", 0.1667, 0.8333, 0.5607], ["N", 0.0, 0.0, 0.5607], ["N", 0.1667, 0.3333, 0.5607], ["N", 0.3333, 0.6667, 0.5607], ["N", 0.3333, 0.1667, 0.5607], ["N", 0.5, 0.5, 0.5607], ["N", 0.6667, 0.8333, 0.5607], ["N", 0.5, 0.0, 0.5607], ["N", 0.6667, 0.3333, 0.5607], ["N", 0.8333, 0.6667, 0.5607], ["N", 0.8333, 0.1667, 0.5607], ["Ga", 0.0, 0.5, 0.5165], ["Ga", 0.1667, 0.8333, 0.5165], ["Ga", 0.0, 0.0, 0.5165], ["Ga", 0.1667, 0.3333, 0.5165], ["Ga", 0.3333, 0.6667, 0.5165], ["Ga", 0.3333, 0.1667, 0.5165], ["Ga", 0.5, 0.5, 0.5165], ["Ga", 0.6667, 0.8333, 0.5165], ["Ga", 0.5, 0.0, 0.5165], ["Ga", 0.6667, 0.3333, 0.5165], ["Ga", 0.8333, 0.6667, 0.5165], ["Ga", 0.8333, 0.1667, 0.5165], ["N", 0.1667, 0.6667, 0.502], ["N", 0.3333, 1.0, 0.502], ["N", 0.1667, 0.1667, 0.502], ["N", 0.3333, 0.5, 0.502], ["N", 0.5, 0.8333, 0.502], ["N", 0.5, 0.3333, 0.502], ["N", 0.6667, 0.6667, 0.502], ["N", 0.8333, 1.0, 0.502], ["N", 0.6667, 0.1667, 0.502], ["N", 0.8333, 0.5, 0.502], ["N", 0.0, 0.8333, 0.502], ["N", 1.0, 0.3333, 0.502], ["Ga", 0.1667, 0.6667, 0.4578], ["Ga", 0.3333, 1.0, 0.4578], ["Ga", 0.1667, 0.1667, 0.4578], ["Ga", 0.3333, 0.5, 0.4578], ["Ga", 0.5, 0.8333, 0.4578], ["Ga", 0.5, 0.3333, 0.4578], ["Ga", 0.6667, 0.6667, 0.4578], ["Ga", 0.8333, 1.0, 0.4578], ["Ga", 0.6667, 0.1667, 0.4578], ["Ga", 0.8333, 0.5, 0.4578], ["Ga", 0.0, 0.8333, 0.4578], ["Ga", 1.0, 0.3333, 0.4578], ["N", 0.0, 0.5, 0.4434], ["N", 0.1667, 0.8333, 0.4434], ["N", 0.0, 0.0, 0.4434], ["N", 0.1667, 0.3333, 0.4434], ["N", 0.3333, 0.6667, 0.4434], ["N", 0.3333, 0.1667, 0.4434], ["N", 0.5, 0.5, 0.4434], ["N", 0.6667, 0.8333, 0.4434], ["N", 0.5, 0.0, 0.4434], ["N", 0.6667, 0.3333, 0.4434], ["N", 0.8333, 0.6667, 0.4434], ["N", 0.8333, 0.1667, 0.4434], ["Ga", 0.0, 0.5, 0.3992], ["Ga", 0.1667, 0.8333, 0.3992], ["Ga", 0.0, 0.0, 0.3992], ["Ga", 0.1667, 0.3333, 0.3992], ["Ga", 0.3333, 0.6667, 0.3992], ["Ga", 0.3333, 0.1667, 0.3992], ["Ga", 0.5, 0.5, 0.3992], ["Ga", 0.6667, 0.8333, 0.3992], ["Ga", 0.5, 0.0, 0.3992], ["Ga", 0.6667, 0.3333, 0.3992], ["Ga", 0.8333, 0.6667, 0.3992], ["Ga", 0.8333, 0.1667, 0.3992], ["N", 0.1667, 0.6667, 0.3847], ["N", 0.3333, 1.0, 0.3847], ["N", 0.1667, 0.1667, 0.3847], ["N", 0.3333, 0.5, 0.3847], ["N", 0.5, 0.8333, 0.3847], ["N", 0.5, 0.3333, 0.3847], ["N", 0.6667, 0.6667, 0.3847], ["N", 0.8333, 1.0, 0.3847], ["N", 0.6667, 0.1667, 0.3847], ["N", 0.8333, 0.5, 0.3847], ["N", 0.0, 0.8333, 0.3847], ["N", 1.0, 0.3333, 0.3847], ["H", 0.3333, 1.0, 0.3616], ["H", 0.1667, 0.1667, 0.3616], ["H", 0.3333, 0.5, 0.3616], ["H", 0.5, 0.8333, 0.3616], ["H", 0.6667, 0.6667, 0.3616], ["H", 0.6667, 0.1667, 0.3616], ["H", 0.8333, 0.5, 0.3616], ["H", 0.0, 0.8333, 0.3616], ["H", 1.0, 0.3333, 0.3616], ["Ga", 0.9944, 0.4981, 0.0003], ["Ga", 0.1583, 0.8316, 0.999], ["Ga", 0.9957, 0.9984, 0.9989], ["Ga", 0.1658, 0.3332, 0.9965], ["Ga", 0.332, 0.6691, 0.9985], ["Ga", 0.3276, 0.1661, 0.0011], ["Ga", 0.4931, 0.4991, 0.004], ["Ga", 0.6602, 0.8343, 0.9995], ["Ga", 0.4941, 0.0003, 0.0015], ["Ga", 0.6612, 0.3328, 0.9989], ["Ga", 0.8273, 0.6682, 0.0029], ["Ga", 0.8308, 0.1679, 0.9995], ["N", 0.164, 0.668, 0.0138], ["N", 0.3244, 0.9975, 0.0147], ["N", 0.1606, 0.1665, 0.0135], ["N", 0.3252, 0.4997, 0.0144], ["N", 0.4954, 0.8342, 0.0149], ["N", 0.4952, 0.3312, 0.0154], ["N", 0.6594, 0.6691, 0.016], ["N", 0.8304, 0.9991, 0.0139], ["N", 0.6644, 0.1687, 0.0142], ["N", 0.8275, 0.4982, 0.0146], ["N", 0.9965, 0.8349, 0.0149], ["N", 0.0004, 0.333, 0.0134], ["Ga", 0.1669, 0.6673, 0.058], ["Ga", 0.3317, 0.9992, 0.0586], ["Ga", 0.1654, 0.1671, 0.058], ["Ga", 0.3308, 0.4998, 0.0585], ["Ga", 0.4994, 0.8329, 0.0586], ["Ga", 0.4999, 0.3325, 0.0591], ["Ga", 0.6658, 0.6678, 0.0594], ["Ga", 0.8331, 0.9997, 0.0581], ["Ga", 0.667, 0.1674, 0.0584], ["Ga", 0.8325, 0.499, 0.0587], ["Ga", 0.0006, 0.8344, 0.0588], ["Ga", 0.0009, 0.3332, 0.0578], ["N", 0.0, 0.5, 0.0731], ["N", 0.1667, 0.8333, 0.0731], ["N", 0.0, 0.0, 0.0731], ["N", 0.1667, 0.3333, 0.0731], ["N", 0.3333, 0.6667, 0.0731], ["N", 0.3333, 0.1667, 0.0731], ["N", 0.5, 0.5, 0.0731], ["N", 0.6667, 0.8333, 0.0731], ["N", 0.5, 0.0, 0.0731], ["N", 0.6667, 0.3333, 0.0731], ["N", 0.8333, 0.6667, 0.0731], ["N", 0.8333, 0.1667, 0.0731], ["Ga", 0.0, 0.5, 0.1173], ["Ga", 0.1667, 0.8333, 0.1173], ["Ga", 0.0, 0.0, 0.1173], ["Ga", 0.1667, 0.3333, 0.1173], ["Ga", 0.3333, 0.6667, 0.1173], ["Ga", 0.3333, 0.1667, 0.1173], ["Ga", 0.5, 0.5, 0.1173], ["Ga", 0.6667, 0.8333, 0.1173], ["Ga", 0.5, 0.0, 0.1173], ["Ga", 0.6667, 0.3333, 0.1173], ["Ga", 0.8333, 0.6667, 0.1173], ["Ga", 0.8333, 0.1667, 0.1173], ["N", 0.1667, 0.6667, 0.1318], ["N", 0.3333, 1.0, 0.1318], ["N", 0.1667, 0.1667, 0.1318], ["N", 0.3333, 0.5, 0.1318], ["N", 0.5, 0.8333, 0.1318], ["N", 0.5, 0.3333, 0.1318], ["N", 0.6667, 0.6667, 0.1318], ["N", 0.8333, 1.0, 0.1318], ["N", 0.6667, 0.1667, 0.1318], ["N", 0.8333, 0.5, 0.1318], ["N", 0.0, 0.8333, 0.1318], ["N", 1.0, 0.3333, 0.1318], ["Ga", 0.1667, 0.6667, 0.176], ["Ga", 0.3333, 1.0, 0.176], ["Ga", 0.1667, 0.1667, 0.176], ["Ga", 0.3333, 0.5, 0.176], ["Ga", 0.5, 0.8333, 0.176], ["Ga", 0.5, 0.3333, 0.176], ["Ga", 0.6667, 0.6667, 0.176], ["Ga", 0.8333, 1.0, 0.176], ["Ga", 0.6667, 0.1667, 0.176], ["Ga", 0.8333, 0.5, 0.176], ["Ga", 0.0, 0.8333, 0.176], ["Ga", 1.0, 0.3333, 0.176], ["N", 0.0, 0.5, 0.1905], ["N", 0.1667, 0.8333, 0.1905], ["N", 0.0, 0.0, 0.1905], ["N", 0.1667, 0.3333, 0.1905], ["N", 0.3333, 0.6667, 0.1905], ["N", 0.3333, 0.1667, 0.1905], ["N", 0.5, 0.5, 0.1905], ["N", 0.6667, 0.8333, 0.1905], ["N", 0.5, 0.0, 0.1905], ["N", 0.6667, 0.3333, 0.1905], ["N", 0.8333, 0.6667, 0.1905], ["N", 0.8333, 0.1667, 0.1905], ["Ga", 0.0, 0.5, 0.2347], ["Ga", 0.1667, 0.8333, 0.2347], ["Ga", 0.0, 0.0, 0.2347], ["Ga", 0.1667, 0.3333, 0.2347], ["Ga", 0.3333, 0.6667, 0.2347], ["Ga", 0.3333, 0.1667, 0.2347], ["Ga", 0.5, 0.5, 0.2347], ["Ga", 0.6667, 0.8333, 0.2347], ["Ga", 0.5, 0.0, 0.2347], ["Ga", 0.6667, 0.3333, 0.2347], ["Ga", 0.8333, 0.6667, 0.2347], ["Ga", 0.8333, 0.1667, 0.2347], ["N", 0.1667, 0.6667, 0.2491], ["N", 0.3333, 1.0, 0.2491], ["N", 0.1667, 0.1667, 0.2491], ["N", 0.3333, 0.5, 0.2491], ["N", 0.5, 0.8333, 0.2491], ["N", 0.5, 0.3333, 0.2491], ["N", 0.6667, 0.6667, 0.2491], ["N", 0.8333, 1.0, 0.2491], ["N", 0.6667, 0.1667, 0.2491], ["N", 0.8333, 0.5, 0.2491], ["N", 0.0, 0.8333, 0.2491], ["N", 1.0, 0.3333, 0.2491], ["H", 0.3333, 1.0, 0.2722], ["H", 0.1667, 0.1667, 0.2722], ["H", 0.3333, 0.5, 0.2722], ["H", 0.5, 0.8333, 0.2722], ["H", 0.6667, 0.6667, 0.2722], ["H", 0.6667, 0.1667, 0.2722], ["H", 0.8333, 0.5, 0.2722], ["H", 0.0, 0.8333, 0.2722], ["H", 1.0, 0.3333, 0.2722], ["O", 0.3981, 0.0623, 0.8474], ["Zr", 0.8177, 0.4991, 0.7584], ["Zr", 0.9944, 0.8695, 0.7619], ["O", 0.1715, 0.5187, 0.9054], ["Zr", 0.7148, 0.6654, 0.819], ["O", 0.0879, 0.9181, 0.8438], ["N", 0.5555, 0.5753, 0.8499], ["O", 0.6722, 0.5074, 0.7303], ["O", 0.6565, 0.3549, 0.7829], ["O", 0.3456, 0.1268, 0.9046], ["O", 0.9945, 0.9938, 0.9556], ["O", 0.2199, 0.2637, 0.7799], ["O", 0.6726, 0.8076, 0.7894], ["N", 0.8682, 0.0982, 0.8479], ["N", 0.157, 0.9784, 0.7286], ["N", 0.352, 0.3334, 0.7274], ["Zr", 0.6303, 0.1894, 0.862], ["N", 0.6384, 0.1092, 0.8183], ["Zr", 0.1914, 0.1662, 0.9248], ["O", 0.6659, 0.9357, 0.9021], ["Zr", 0.029, 0.3188, 0.8479], ["O", 0.9939, 0.4802, 0.6759], ["O", 0.8049, 0.092, 0.7801], ["Zr", 0.359, 0.5169, 0.9301], ["Zr", 0.4385, 0.3219, 0.7708], ["O", 0.6555, 0.3727, 0.8654], ["N", 0.3401, 0.6764, 0.9548], ["Zr", 0.192, 0.1583, 0.7028], ["Nb", 0.8439, 0.3263, 0.6945], ["O", 0.202, 0.3323, 0.9541], ["N", 0.6882, 0.3219, 0.6762], ["Nb", 0.3219, 0.9839, 0.7527], ["O", 0.8641, 0.624, 0.8402], ["O", 0.8594, 0.8417, 0.7255], ["Zr", 0.2445, 0.9338, 0.8785], ["O", 0.5664, 0.1052, 0.9036], ["Nb", 0.7342, 0.9856, 0.8191], ["O", 0.6514, 0.8618, 0.958], ["Zr", 0.0575, 0.7008, 0.8193], ["O", 0.5032, 0.9804, 0.674], ["Nb", 0.4975, 0.6833, 0.7718], ["N", 0.6262, 0.3344, 0.9553], ["O", 0.3153, 0.8313, 0.9046], ["Zr", 0.8321, 0.0161, 0.9337], ["Zr", 0.423, 0.928, 0.8159], ["N", 0.0072, 0.0185, 0.7916], ["Zr", 0.2058, 0.1031, 0.8177], ["O", 0.0185, 0.3116, 0.8039], ["Zr", 0.8665, 0.5019, 0.8742], ["O", 0.6813, 0.992, 0.7247], ["O", 0.3664, 0.6712, 0.6764], ["Zr", 0.6382, 0.7483, 0.8814], ["O", 0.6868, 0.8451, 0.6781], ["O", 0.316, 0.3515, 0.8994], ["O", 0.4887, 0.4983, 0.9623], ["O", 0.5694, 0.5834, 0.9123], ["Nb", 0.3786, 0.4081, 0.8555], ["O", 0.9994, 0.5044, 0.9593], ["N", 0.4746, 0.0075, 0.9592], ["O", 0.8477, 0.3071, 0.871], ["Zr", 0.2612, 0.6415, 0.8679], ["Zr", 0.1485, 0.6459, 0.9358], ["N", 0.8489, 0.6903, 0.6757], ["Nb", 0.0157, 0.806, 0.6967], ["O", 0.1548, 0.8268, 0.6721], ["N", 0.5188, 0.5042, 0.6786], ["O", 0.9974, 0.6805, 0.731], ["O", 0.0065, 0.996, 0.6772], ["Zr", 0.5172, 0.3175, 0.6998], ["N", 0.2448, 0.7908, 0.8423], ["Zr", 0.4825, 0.848, 0.7036], ["O", 0.4886, 0.1901, 0.7387], ["Zr", 0.3285, 0.4894, 0.7036], ["O", 0.0956, 0.9651, 0.9014], ["N", 0.1319, 0.1782, 0.8509], ["N", 0.8015, 0.6741, 0.9613], ["O", 0.4354, 0.6899, 0.8956], ["Zr", 0.6622, 0.1634, 0.7709], ["Nb", 0.6623, 0.5217, 0.9409], ["O", 0.3909, 0.3046, 0.8227], ["O", 0.861, 0.6878, 0.784], ["O", 0.0502, 0.6966, 0.8983], ["Nb", 0.9683, 0.0039, 0.8661], ["O", 0.7998, 0.5738, 0.9091], ["Nb", 0.8344, 0.0166, 0.7034], ["O", 0.3056, 0.8203, 0.7263], ["O", 0.996, 0.1286, 0.9035], ["O", 0.3207, 0.1579, 0.959], ["N", 0.8505, 0.1587, 0.677], ["O", 0.355, 0.1206, 0.7864], ["Zr", 0.6777, 0.6606, 0.7033], ["O", 0.1918, 0.5047, 0.7321], ["O", 0.188, 0.3295, 0.6769], ["N", 0.5106, 0.6807, 0.7295], ["Zr", 0.9566, 0.7817, 0.9271], ["O", 0.5376, 0.8524, 0.8366], ["N", 0.7897, 0.8433, 0.8439], ["Zr", 0.1685, 0.6469, 0.7523], ["O", 0.0453, 0.5317, 0.8484], ["O", 0.9954, 0.1395, 0.731], ["Nb", 0.4858, 0.1562, 0.9369], ["O", 0.0117, 0.5605, 0.7837], ["O", 0.3331, 0.6854, 0.7828], ["Nb", 0.0255, 0.1855, 0.7752], ["O", 0.8372, 0.1599, 0.9584], ["N", 0.8225, 0.3323, 0.7375], ["O", 0.5213, 0.5335, 0.7847], ["N", 0.178, 0.8523, 0.7814], ["O", 0.1173, 0.8046, 0.9568], ["N", 0.3466, 0.1742, 0.6766], ["Zr", 0.4939, 0.8702, 0.9293], ["N", 0.484, 0.971, 0.7691], ["O", 0.8348, 0.8437, 0.9028], ["N", 0.2576, 0.474, 0.8463]]}, "definitions": "The barrier for holes is the channel's valence edge less the insulator's, and that for electrons is the insulator's conduction edge less the channel's. By our own rule, the glass's valence edge passes over one filled level for every 20 anions, which in oxides usually puts it 0.2 to 0.7 eV under the highest, and with nitrogen can put it further. Its conduction edge passes over up to as many empty levels that are spread over fewer than ten atoms.", "run_times": ["r²SCAN and HSE06 on the channel's crystal (4 atoms): 11 s on 16 vCPUs (Intel Xeon).", "melt, quench and vibrations of the glass with PET-MAD, 6 runs (106 atoms): 2,060 to 2,138 s each on 4 vCPUs (AMD EPYC).", "r²SCAN relaxation of the glass in the DFT code, 6 runs (106 atoms): 208 to 1,317 s each on 16 vCPUs (AMD EPYC, Intel Xeon).", "levels of the glass in the DFT code, once with HSE06 and twice with dielectric-dependent PBE0, 6 runs (106 atoms): 224 to 548 s each on 16 vCPUs (AMD EPYC, Intel Xeon).", "melt and quench of the insulator on the channel with PET-MAD, 10 runs (282 atoms): 804 to 4,902 s each on 16 vCPUs (AMD EPYC, Intel Xeon).", "r²SCAN relaxation of the stack in the DFT code, 10 runs (372 atoms): 302 to 937 s each on 16 vCPUs (AMD EPYC, Intel Xeon)."]}